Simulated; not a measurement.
{"step": "cyclo[C(C(CH2)(CH3))CHCHC(CH3)(O)CHCH]* → cyclo[C(C(CH)(CH3))CHCHC(CH3)(O)CHCH]* + H*", "face": "Ru(10-11)", "about": "Part of a network of reactions for the thermal atomic layer deposition of Ru on itself. The slab was cut from the crystal at rev-vdW-DF2's lattice (a = 2.711, c = 4.276 Å), and is 6.5 Å thick, with its lowest 50% of atoms held. In rev-vdW-DF2 its surface energy is 10% above that of the lowest face that was tried, (0001). In rev-vdW-DF2's tests of this slab with Cl, CO and an adatom, a finer k-mesh than the energies' moved an energy of adsorption by up to 0.02 eV (1.0%), a wider cell (where the site was the same) by 0.008 eV (0.4%), and more held layers by 0.09 eV (4.8%), where the percentages are of those energies' mean size.", "method": "Plane-wave PAW DFT in our DFT code. rev-vdW-DF2 made the structures and vibrations, from starts that learned potentials proposed, and r²SCAN+rVV10, optB88-vdW and RPBE are single points on those structures. optB88-vdW is close kin to rev-vdW-DF2, so their agreement shows little, and RPBE has no dispersion, so it binds large fragments too weakly. A star marks what is adsorbed. Each fragment is alone in its cell on a clean face, where a film that grows is crowded and rough. Energies are electronic, with no zero-point energy unless they say so. The slab is Ru96, with its lowest 48 atoms held, in a cell of 1.59 nm² by 25 Å, with a dipole correction. Its k-mesh is 2×2 shifted for structures and 2×2 shifted for energies, which are extrapolated from a Gaussian smearing of 0.2 eV. Each energy had a search for lower electronic states. rev-vdW-DF2's also tested for a magnet, and the other methods have spin only where it found one. Wavenumbers are with the slab held still, so by the reduced mass the stretch of a bond to one of its atoms is too low, by up to about half where that atom is much the lighter. Reactants and products are each at their lowest found, and apart, from runs that aren't among those timed here. Atoms count as bonded within 1.22 times the sum of their covalent radii plus 0.1 Å, and hollows of different stacking aren't told apart.", "search": "The learned potential PET-MAD began 18 scans and 40 guesses with the bonds half made, and refined the lowest, which it also tried at 24 other places. Another learned potential climbed from 32 copies of the lowest tops. DFT tried 4 of the lowest paths, and a lower one may exist. Moves between sites and conformers are taken to be faster than the step. One calculator jumped between all these structures, which is the likely cause of any warning on its trajectory's energy.", "known_errors": ["Against 15 barriers of small molecules on Ru, Rh, Ir and NiAl, derived from measurements (three are those of functionals that match molecular beams, one of them RPBE), the mean absolute error was 0.41 eV (46% of the mean size) in rev-vdW-DF2, 0.50 (55%) in r²SCAN+rVV10, 0.35 (39%) in optB88-vdW and 0.16 (18%) in RPBE. On average rev-vdW-DF2 put the 7 from the gas 0.56 eV (77%) too low, the 5 splittings on the surface 0.29 eV (31%) too low and the 3 recombinations 0.28 eV (22%) too high. In rev-vdW-DF2, 29 differences between them of over 0.2 eV (0.87 on average) were 58% off, and 86% had the right sign. So rev-vdW-DF2 missed our pass mark (0.2 eV and 25%, with differences under 50% off and 85% right in sign). RPBE met it. Trends between faces are barely tested. No measured case had a halogen, a precursor or a large ligand, or was on Mo or a silicide.", "A random 162 steps were searched again on PET-MAD alone, about three times as hard and from another seed. In rev-vdW-DF2 its top was over 0.1 eV lower (about 14% of a typical barrier) in 24, and that much higher in 11. Only 10 of the lower ones were converged saddles that lead to the products, and those were at most 0.5 eV lower.", "As a test of the program alone, VASP made r²SCAN+rVV10 single points on the same structures for 1099 steps of smaller fragments without spin. Its barriers differed from our DFT code's by a mean 0.004 eV (0.6% of their mean size), and by at most 0.03."], "outcome": "The top is a saddle that was converged on DFT's forces, with a negative curvature along its mode. DFT relaxations from its two sides gave the structures before and after it. Those could stop at 0.05 eV/Å, so either may be a shelf and no true minimum.", "top_above_the_reactants_eV": {"rev-vdW-DF2": 0.6, "r²SCAN+rVV10": 0.58, "optB88-vdW": 0.72, "RPBE": 0.75, "range": "0.17 eV, 26% of their mean size (0.14 eV without RPBE)"}, "reaction_energy_eV": {"rev-vdW-DF2": -0.23, "r²SCAN+rVV10": -0.34, "optB88-vdW": -0.06, "RPBE": -0.15, "range": "0.28 eV, 144% of their mean size (0.28 eV without RPBE)", "signs": "agree"}, "rates": {"about": "By transition-state theory, at kT/h over the highest in free energy of the top and the two sides, with no tunnelling, diffusion or count of equivalent paths. Where two fragments meet, a constant is per site, and is to be multiplied by both coverages. The adsorbate's atoms vibrate harmonically on a rigid slab, with imaginary modes and those under 50 cm⁻¹ raised to that, which understates the entropy of what is loosely bound.", "°C": [200, 300, 400], "forward": {"rev-vdW-DF2_zero_point_change_to_the_top_eV": -0.14, "rev-vdW-DF2_prefactor_over_the_top_at_300_°C_per_s": "3.9e+12", "log10_rate_constant_per_s": {"rev-vdW-DF2": [7.5, 8.5, 9.1], "r²SCAN+rVV10": [7.8, 8.7, 9.3], "optB88-vdW": [6.3, 7.5, 8.3], "RPBE": [6.0, 7.2, 8.0], "range": [1.8, 1.5, 1.3], "range_without_RPBE": [1.5, 1.2, 1.0]}}, "backward": {"rev-vdW-DF2_zero_point_change_to_the_top_eV": 0.01, "rev-vdW-DF2_prefactor_over_the_top_at_300_°C_per_s": "8.5e+12", "log10_rate_constant_per_s": {"rev-vdW-DF2": [3.9, 5.5, 6.6], "r²SCAN+rVV10": [3.0, 4.8, 6.0], "optB88-vdW": [4.5, 6.1, 7.1], "RPBE": [3.2, 4.9, 6.1], "range": [1.5, 1.3, 1.1], "range_without_RPBE": [1.5, 1.3, 1.1]}}}, "in_rev-vdW-DF2": {"apart": {"cyclo[C(C(CH2)(CH3))CHCHC(CH3)(O)CHCH]*": "C to 1 Ru (×6); C to 2 Ru; O to 2 Ru", "cyclo[C(C(CH)(CH3))CHCHC(CH3)(O)CHCH]*": "C to 3 Ru; C to 1 Ru (×4); C to 2 Ru; O to 2 Ru", "H*": "H to 3 Ru"}, "along_the_path": {"before": {"eV_against_the_top_on_the_structures_mesh": -0.36, "parting_C1–H2_Å": 1.15, "bonded": "C to 2 Ru; H to 1 Ru; C to 1 Ru (×6); O to 2 Ru"}, "top": {"eV_against_the_top_on_the_structures_mesh": 0.0, "parting_C1–H2_Å": 1.62, "bonded": "C to 2 Ru; H to 1 Ru; C to 1 Ru (×6); O to 2 Ru"}, "after": {"eV_against_the_top_on_the_structures_mesh": -0.58, "parting_C1–H2_Å": 2.77, "bonded": "C to 2 Ru; H to 3 Ru; C to 1 Ru (×6); O to 2 Ru"}}, "at_the_top": {"bonds_to_the_slab_Å": {"C1–Ru(s)": [2.09, 2.15], "H2–Ru(s)": [1.68], "C4–Ru(s)": [2.22], "C9–Ru(s)": [2.13], "C10–Ru(s)": [2.34], "C12–Ru(s)": [2.16], "O19–Ru(s)": [2.04, 2.12], "C20–Ru(s)": [2.19], "C22–Ru(s)": [2.27]}, "own_bonds_Å": {"C1–C4": 1.51, "C4–C5": 1.52, "C4–C9": 1.47, "C9–C10": 1.44, "C10–C12": 1.47, "C12–C14": 1.53, "C14–C15": 1.53, "C14–O19": 1.47, "C14–C20": 1.51, "C9–C22": 1.47, "C20–C22": 1.44}, "bader_charge_e": -1.31, "bader_charges_e": {"C1": -0.3, "C4": -0.09, "C5": 0.02, "C9": -0.09, "C10": -0.12, "C12": -0.13, "C14": 0.45, "C15": 0.02, "O19": -0.95, "C20": -0.13, "C22": -0.16}, "work_function_eV": {"clean": 5.2, "with_it": 4.38}, "d_band_centre_of_the_bonded_atoms_when_clean_eV": -1.37, "largest_move_of_a_slab_atom_Å": 0.18, "wavenumbers_cm-1": "896i 115 134 145 177 186 215 229 247 276 296 334 364 368 373 404 444 471 490 520 546 558 574 585 630 670 714 777 813 820 844 869 886 904 925 970 986 1010 1019 1038 1079 1100 1109 1141 1219 1238 1247 1285 1337 1349 1353 1360 1394 1410 1425 1427 1435 1770 2881 2892 2898 2937 2943 2989 3005 3013 3018 3019 3034", "structure_Å": "C1 0.00 0.00 1.53; H2 1.20 -1.08 1.39; H3 0.50 0.51 2.38; C4 -1.19 -0.84 1.92; C5 -0.94 -2.06 2.79; H6 -0.17 -2.72 2.36; H7 -1.84 -2.67 2.94; H8 -0.57 -1.72 3.78; C9 -2.45 -0.11 2.08; C10 -3.71 -0.80 2.09; H11 -3.76 -1.83 2.47; C12 -4.98 -0.09 1.91; H13 -5.84 -0.63 2.34; C14 -5.01 1.39 2.29; C15 -5.31 1.57 3.78; H16 -4.55 1.07 4.39; H17 -5.33 2.64 4.03; H18 -6.30 1.14 4.01; O19 -6.07 2.11 1.58; C20 -3.72 2.07 1.90; H21 -3.65 3.11 2.24; C22 -2.48 1.34 1.88; H23 -1.58 1.90 2.19; Ru(s) 1.27 -0.43 -0.16; Ru(s) -0.63 1.40 0.10; Ru(s) -2.47 -0.90 0.11; Ru(s) -5.09 -0.39 -0.22; Ru(s) -5.35 3.42 0.07; Ru(s) -7.15 1.25 0.06; Ru(s) -3.26 1.71 -0.21"}}, "notes": ["Whatever has over nine atoms other than H is in a wider cell than the rest. Each energy is taken against its own cell's clean slab."], "run_times": ["a search for a fragment's poses with the learned potential PET-MAD (119 atoms): 899 s on 16 vCPUs (AMD EPYC).", "a search for a step's saddles with the learned potential PET-MAD (119 atoms): 1,194 s on 16 vCPUs (AMD EPYC).", "rev-vdW-DF2 search for a saddle and its ends in our DFT code, with the learned potential PET-MAD choosing the steps, 2 runs (119 atoms): 1,354 to 1,685 s each on 16 vCPUs (AMD EPYC, Intel Xeon).", "rev-vdW-DF2 relaxation of a slab in our DFT code (96 atoms): 107 s on 16 vCPUs (Intel Xeon).", "rev-vdW-DF2 single point on a slab in our DFT code, with a search for lower electronic states, 3 runs (96 to 119 atoms): 45 to 2,520 s each on 16 vCPUs (AMD EPYC, Intel Xeon).", "r²SCAN+rVV10 single point on a slab in our DFT code, with a search for lower electronic states, 2 runs (96 to 119 atoms): 403 to 422 s each on 16 vCPUs (AMD EPYC, Intel Xeon).", "optB88-vdW single point on a slab in our DFT code, with a search for lower electronic states, 2 runs (96 to 119 atoms): 58 to 59 s each on 16 vCPUs (AMD EPYC).", "RPBE single point on a slab in our DFT code, with a search for lower electronic states, 2 runs (96 to 119 atoms): 39 to 98 s each on 16 vCPUs (AMD EPYC, Intel Xeon).", "searches for saddles and their ends with a learned potential, and not DFT (119 atoms): 14 s on one shared H100.", "rev-vdW-DF2 force constants of an adsorbate by finite differences in our DFT code, 4 runs (119 atoms): 1,184 to 2,440 s each on 16 vCPUs (AMD EPYC, Intel Xeon)."]}